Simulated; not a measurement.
{"material": "ZnS with Ca on 8.33% of the cation sites, stress-free", "wanted": "its permittivity, stiffness and piezoelectric constants", "series": ["Wurtzites with 4 Ca on cation sites, in a cell of 48 formula units, stress-free: the host changes", "ZnS with 4 X on cation sites, in a cell of 48 formula units, stress-free: the element X changes", "ZnS with n Ca on cation sites, in a cell of 48 formula units, stress-free: the number n changes"], "method": "Plane-wave PAW DFT in our DFT code, at 0 K, in a neutral periodic cell of 48 formula units, Zn44Ca4S48, with a smooth cutoff centred at 570 eV (510 in HSE06). Structures were searched with the learned potential PET-MAD, and relaxed on the forces of r²SCAN+rVV10. The cations are in one fixed quasi-random arrangement. The cell's a and c are relaxed, and it keeps its hexagonal shape. Values in r²SCAN, PBEsol, LDA and HSE06 are each relaxed again in that functional, on its own lattice. Gaps are between the last filled and the first empty level on four k-points that include Γ, after a search for lower electronic states. Optical permittivities and Born charges are by perturbation theory, on k-points that our DFT code refines. The ions' harmonic response, the stiffness and the Berry phases are by finite differences on a shifted 2×2×2 k-mesh, and in HSE06 on those four points.", "definitions": "Permittivities are relative and at fixed strain, stiffnesses are at fixed field, and piezoelectric constants are the proper ones. All are those of one domain, with no part from moving walls, hopping defects or a change of phase. Axis 3 is c, from a cation to the anion that it bonds along c, and the tensors are averaged about it. d33f = e33/C33 and e31f = e31 − e33·C13/C33 are a clamped film's, kt² = e33²/(e33² + ε₀·ε33·C33), and the sound speed is the longitudinal one at open circuit. The effective polar frequency is that at which one vibration with all the Born charges' strength would give the ions' part of the permittivity. The shifts are means along axis 3, for a field or a strain along it, and linearity is tested only there. Coordinations are Hoppe's effective ones.", "known_errors": ["Mean errors of r²SCAN+rVV10 against measurements at room temperature, with marks that were set beforehand: undoped wurtzites' stiffness, 5% on 15 values (mark 10%); undoped wurtzites' piezoelectric constants, 17% on 6 values (mark 20%); undoped wurtzites' static permittivity, 8% on 5 values (mark 15%); d33 in wurtzite alloys other than AlScN, 57% on 4 values (mark 30%), which misses; their gain in d33, 37% on 6 changes with doping (mark 50%); wurtzites' optical permittivity, 12% on 11 values (mark 10%) and 37% on 5 changes with doping (mark 50%), which misses.", "Most alloys' measured values are films' or resonators', and laboratories differ by up to about half, so that error may not all be the method's. Strained films, GaN's piezoelectric constants and hosts other than AlN, GaN and ZnO weren't checked against measurements.", "Against denser k-meshes, in three alloys, the semilocal permittivities, stiffnesses and e33 moved by 0.2% at most, and the shears' e by under 2%.", "In 8 polar cells VASP, along our DFT code's patterns of shifts, differed on average by 12.6% in the ions' part of ε33, 1.2% in e33 and 0.3% in C33.", "In 12 nitride alloys, the standard deviation between two or three quasi-random arrangements was 0 to 8% in e33, 1 to 12% in d33f and 0 to 5% in ε33."], "phases": {"wurtzite": {"static_permittivity_33": {"r²SCAN+rVV10": 9.1, "r²SCAN": 9.17, "PBEsol": 9.66, "LDA": 9.52, "HSE06": 8.92}, "static_permittivity_11": {"r²SCAN+rVV10": 8.24, "r²SCAN": 8.33, "PBEsol": 8.74, "LDA": 8.57, "HSE06": 8.15}, "optical_permittivity_33": {"r²SCAN+rVV10": 5.37, "r²SCAN": 5.31, "PBEsol": 5.96, "LDA": 6.08, "HSE06": 5.03}, "optical_permittivity_11": {"r²SCAN+rVV10": 5.27, "r²SCAN": 5.22, "PBEsol": 5.85, "LDA": 5.96, "HSE06": 4.94}, "e33_C_per_m2": {"r²SCAN+rVV10": 0.6, "r²SCAN": 0.52, "PBEsol": 0.54, "LDA": 0.62, "HSE06": 0.44}, "e31_C_per_m2": {"r²SCAN+rVV10": -0.22, "r²SCAN": -0.2, "PBEsol": -0.2, "LDA": -0.21, "HSE06": -0.18}, "e15_C_per_m2": {"r²SCAN+rVV10": -0.14, "r²SCAN": -0.12, "PBEsol": -0.12, "LDA": -0.13, "HSE06": -0.11}, "d33_pm_per_V": {"r²SCAN+rVV10": 8.8, "r²SCAN": 7.3, "PBEsol": 8.0, "LDA": 8.6, "HSE06": 6.4}, "d31_pm_per_V": {"r²SCAN+rVV10": -3.8, "r²SCAN": -3.2, "PBEsol": -3.4, "LDA": -3.6, "HSE06": -2.8}, "d15_pm_per_V": {"r²SCAN+rVV10": -5.6, "r²SCAN": -4.7, "PBEsol": -4.8, "LDA": -4.9, "HSE06": -4.3}, "d33f_pm_per_V": {"r²SCAN+rVV10": 5.36, "r²SCAN": 4.58, "PBEsol": 4.93, "LDA": 5.29, "HSE06": 4.0}, "e31f_C_per_m2": {"r²SCAN+rVV10": -0.49, "r²SCAN": -0.42, "PBEsol": -0.44, "LDA": -0.5, "HSE06": -0.36}, "thickness_coupling_kt2_percent": {"r²SCAN+rVV10": 3.9, "r²SCAN": 2.8, "PBEsol": 3.0, "LDA": 3.7, "HSE06": 2.2}, "C33_GPa": {"r²SCAN+rVV10": 112, "r²SCAN": 113, "PBEsol": 110, "LDA": 117, "HSE06": 111}, "C11_GPa": {"r²SCAN+rVV10": 115, "r²SCAN": 113, "PBEsol": 112, "LDA": 121, "HSE06": 110}, "C12_GPa": {"r²SCAN+rVV10": 61, "r²SCAN": 58, "PBEsol": 59, "LDA": 65, "HSE06": 55}, "C13_GPa": {"r²SCAN+rVV10": 51, "r²SCAN": 48, "PBEsol": 49, "LDA": 54, "HSE06": 46}, "C44_GPa": {"r²SCAN+rVV10": 25, "r²SCAN": 26, "PBEsol": 25, "LDA": 26, "HSE06": 26}, "sound_speed_along_c_km_per_s": {"r²SCAN+rVV10": 5.45, "r²SCAN": 5.47, "PBEsol": 5.36, "LDA": 5.44, "HSE06": 5.45}, "gap_eV": {"r²SCAN+rVV10": 2.77, "r²SCAN": 2.78, "PBEsol": 2.18, "LDA": 2.2, "HSE06": 3.36}, "lattice_constants_A": {"r²SCAN+rVV10": [3.856, 6.249], "r²SCAN": [3.871, 6.277], "PBEsol": [3.844, 6.236], "LDA": [3.8, 6.166], "HSE06": [3.895, 6.316]}, "what_explains_them_in_r²SCAN+rVV10": {"c_over_a": 1.621, "mean_u": 0.3775, "least_and_most_buckling_of_a_column_A": [0.57, 0.82], "volume_per_cation_site_A3": 40.23, "density_g_per_cm3": 3.935, "by_element": {"Zn": {"coordination": 4.0, "bond_A": 2.334, "bader_charge_e": 0.97, "born_charge_11_33_e": [1.94, 2.02], "shift_against_S_pm_per_MV_per_cm": 0.31, "shift_against_S_pm_per_percent_of_strain": 0.77}, "Ca": {"coordination": 4.1, "bond_A": 2.646, "bader_charge_e": 1.5, "born_charge_11_33_e": [2.15, 2.35], "shift_against_S_pm_per_MV_per_cm": 1.19, "shift_against_S_pm_per_percent_of_strain": 8.54}, "S": {"coordination": 3.9, "bond_A": 2.344, "bader_charge_e": -1.01, "born_charge_11_33_e": [-1.96, -2.05]}}, "effective_polar_frequency_11_33_per_cm": [274, 256], "ions'_part_of_the_permittivity_33": {"linear": 3.74, "between fields of ±1 MV/cm": 3.74}, "with_the_ions_clamped": {"e33_C_per_m2": -0.66, "C33_GPa": 171}, "ions'_part_of_e33_C_per_m2": {"linear": 1.27, "between strains of ±0.5%": 1.27}}}}, "changes": {"from": "ZnS, stress-free", "the wurtzite phase's static permittivity along c": {"r²SCAN+rVV10": 0.47, "r²SCAN": 0.41, "PBEsol": 0.46, "LDA": 0.53, "HSE06": 0.31, "methods_agree_on_the_sign": "yes"}, "the wurtzite phase's e33, in C/m²": {"r²SCAN+rVV10": 0.39, "r²SCAN": 0.36, "PBEsol": 0.37, "LDA": 0.43, "HSE06": 0.28, "methods_agree_on_the_sign": "yes"}, "the wurtzite phase's d33 with its plane clamped, in pm/V": {"r²SCAN+rVV10": 4.01, "r²SCAN": 3.52, "PBEsol": 3.8, "LDA": 4.12, "HSE06": 2.92, "methods_agree_on_the_sign": "yes"}, "the wurtzite phase's thickness coupling kt², in %": {"r²SCAN+rVV10": 3.5, "r²SCAN": 2.6, "PBEsol": 2.8, "LDA": 3.4, "HSE06": 2.0, "methods_agree_on_the_sign": "yes"}, "the wurtzite phase's C33, in GPa": {"r²SCAN+rVV10": -43, "r²SCAN": -39, "PBEsol": -40, "LDA": -47, "HSE06": -32, "methods_agree_on_the_sign": "yes"}}, "r²SCAN+rVV10_structure_of_the_wurtzite_phase": {"cell_A": [[11.568, 0.0, 0.0], [0.0, 13.357, 0.0], [0.0, 0.0, 12.497]], "fractional_positions": {"Zn": "0.9992 0.0019 0.0002; 0.1653 0.2505 0.9977; 0.0031 0.1679 0.2526; 0.1581 0.4150 0.2470; 0.9929 0.0005 0.5028; 0.1597 0.2498 0.5050; 0.9999 0.1685 0.7502; 0.1642 0.4191 0.7532; 0.9987 0.5001 0.9996; 0.1648 0.7488 0.9990; 0.0025 0.6664 0.2527; 0.1600 0.9140 0.2458; 0.9920 0.4992 0.5042; 0.1571 0.7522 0.5036; 0.9998 0.6647 0.7502; 0.1614 0.9161 0.7567; 0.3324 0.0002 0.0042; 0.5005 0.2485 0.0028; 0.3290 0.1711 0.2470; 0.5055 0.4064 0.2531; 0.5079 0.2419 0.4979; 0.3291 0.1589 0.7545; 0.3312 0.5016 0.0113; 0.4961 0.7527 0.9923; 0.3288 0.6764 0.2500; 0.5021 0.9215 0.2462; 0.5078 0.7533 0.5092; 0.3271 0.6700 0.7512; 0.5005 0.9176 0.7538; 0.6687 0.0014 0.9996; 0.8344 0.2489 0.0014; 0.6702 0.1646 0.2500; 0.8379 0.4103 0.2513; 0.6768 0.9993 0.5023; 0.8346 0.2491 0.5011; 0.6712 0.1592 0.7514; 0.8380 0.4142 0.7530; 0.6675 0.4959 0.9993; 0.8384 0.7531 0.9970; 0.8388 0.9232 0.2514; 0.6791 0.5000 0.5057; 0.8352 0.7502 0.5049; 0.6716 0.6720 0.7548; 0.8372 0.9180 0.7512", "Ca": "0.3340 0.9990 0.4868; 0.4940 0.4125 0.7393; 0.3291 0.5049 0.4637; 0.6665 0.6694 0.2412", "S": "0.0015 0.0056 0.1862; 0.1645 0.2517 0.1840; 0.9984 0.1638 0.4399; 0.1375 0.4059 0.4306; 0.0005 0.0027 0.6897; 0.1679 0.2510 0.6919; 0.9999 0.1673 0.9371; 0.1674 0.4183 0.9418; 0.9966 0.5019 0.1864; 0.1632 0.7489 0.1852; 0.9973 0.6628 0.4401; 0.1410 0.9096 0.4301; 0.9989 0.4989 0.6902; 0.1615 0.7533 0.6902; 0.0003 0.6651 0.9365; 0.1654 0.9165 0.9435; 0.3296 0.0024 0.1946; 0.5010 0.2432 0.1892; 0.3308 0.1904 0.4308; 0.5254 0.4064 0.4408; 0.3291 0.9937 0.7005; 0.4999 0.2219 0.6819; 0.3328 0.1666 0.9416; 0.4953 0.4167 0.9531; 0.3342 0.5011 0.2048; 0.4797 0.7629 0.1758; 0.3338 0.7002 0.4338; 0.5272 0.9094 0.4303; 0.3101 0.5128 0.6783; 0.4998 0.7501 0.6958; 0.3308 0.6650 0.9389; 0.5006 0.9205 0.9402; 0.6703 0.0003 0.1861; 0.8367 0.2461 0.1885; 0.6735 0.1618 0.4368; 0.8343 0.4129 0.4378; 0.6696 0.9947 0.6890; 0.8325 0.2491 0.6887; 0.6675 0.1675 0.9385; 0.8346 0.4145 0.9390; 0.6697 0.4796 0.1840; 0.8554 0.7632 0.1815; 0.6691 0.6649 0.4536; 0.8353 0.9136 0.4381; 0.6856 0.5091 0.6904; 0.8372 0.7531 0.6919; 0.6679 0.6670 0.9446; 0.8343 0.9190 0.9373"}}, "run_times": ["one phase's search with PET-MAD, and its r²SCAN+rVV10 relaxations in our DFT code, 2 runs (96 atoms): 90 to 125 s each on 8 vCPUs (Intel Xeon).", "r²SCAN+rVV10 relaxations and responses to fields and strains, for 1 phase, in our DFT code (96 atoms): 6,823 s on 16 vCPUs (Intel Xeon).", "the phases relaxed again in r²SCAN, in our DFT code, with steps from PET-MAD (96 atoms): 82 s on 8 vCPUs (Intel Xeon).", "r²SCAN relaxations and responses to fields and strains, for 1 phase, in our DFT code (96 atoms): 6,250 s on 16 vCPUs (AMD EPYC).", "the phases relaxed again in PBEsol, in our DFT code, with steps from PET-MAD (96 atoms): 64 s on 8 vCPUs (AMD EPYC).", "PBEsol relaxations and responses to fields and strains, for 1 phase, in our DFT code (96 atoms): 4,810 s on 16 vCPUs (Intel Xeon).", "the phases relaxed again in LDA, in our DFT code, with steps from PET-MAD (96 atoms): 70 s on 8 vCPUs (AMD EPYC).", "LDA relaxations and responses to fields and strains, for 1 phase, in our DFT code (96 atoms): 10,537 s on 16 vCPUs (Intel Xeon).", "HSE06 relaxations and responses to fields and strains, for 1 phase, in our DFT code (96 atoms): 330 s on one H100."]}